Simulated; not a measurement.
{"formula": "Na2In2GeS6", "space_group": "Cc", "property": "refractive index and optical absorption", "method": {"name": "r²SCAN+rVV10 by independent particles, moved to HSE06's gap, without excitons, local fields, phonons or spin–orbit coupling", "program": "dft", "known_error": "In our tests on 54 crystals with direct gaps over 1.2 eV, it missed the refractive index measured below the gap by 3% on average, while Abbe numbers were about a quarter too high, and absorption near the edge was often only half the measured."}, "notes": ["The onsets share the error of HSE06's gap. In our tests on 150 semiconductors to which it gave 1 to 4 eV, HSE06 missed the measured gap by 0.3 eV on average, and was up to about 1 eV too narrow in ionic ones.", "The remaining notes are on the crystal's structure and ground state.", "The gap in r²SCAN+rVV10 is typically 20 to 30% too narrow, by our tests."], "values": {"refractive_index_at_long_wavelengths": 2.15, "electronic_permittivity": 4.61, "refractive_index_at_589_nm": 2.24, "refractive_index_at_589_nm_by_polarisation": {"along b": 2.2, "at 14° from a": 2.25, "at 33° from c": 2.26}, "birefringence_at_long_wavelengths": 0.051, "birefringence_at_589_nm": 0.062, "abbe_number": 17, "onset_of_direct_absorption_at_1_per_μm_eV": 3.56, "onset_above_band_gap_eV": 0.17, "onset_of_direct_absorption_at_10_per_μm_eV": 4.19, "direct_absorption_at_589_nm_per_μm": 0, "efficiency_of_an_ideal_solar_cell_0.5_μm_thick_by_direct_absorption_percent": 1.0}, "structure": {"cell": {"a": 12.164, "b": 7.771, "c": 12.294, "beta": 109.05}, "sites": [["Na", "4a", 0, 0.0754, 0], ["Na", "4a", 0.2203, 0.3023, 0.6684], ["In", "4a", 0.0396, 0.4184, 0.3131], ["In", "4a", 0.3543, 0.0649, 0.0073], ["Ge", "4a", 0.2927, 0.2241, 0.2538], ["S", "4a", 0.02, 0.2758, 0.4832], ["S", "4a", 0.2156, 0.0022, 0.8099], ["S", "4a", 0.2173, 0.2526, 0.0655], ["S", "4a", 0.251, 0.4558, 0.3399], ["S", "4a", 0.4169, 0.1965, 0.626], ["S", "4a", 0.4843, 0.2294, 0.3021]], "relaxed_in": "r²SCAN+rVV10", "starting_structure": "a measured one from the Crystallography Open Database"}, "ground_state": {"method": "r²SCAN+rVV10", "program": "dft", "energy_above_hull_meV_per_atom": 9, "magnetic_order": "none"}, "notes_on_the_results": {"notes": ["Every transition is moved up by 0.68 eV, which makes the least direct gap 3.39 eV, as in HSE06. That is also its band gap.", "The transition across r²SCAN+rVV10's least direct gap, at Γ, is weak: its Kane energy 2|p|²/m is 0.08 eV, as a mean over polarisations. The first transition at that point whose mean Kane energy is 1 eV or more lies 0.12 eV higher.", "Some polarisation reaches 1 per μm at 3.51 eV, and at 3.69 eV all of them do, a spread of 0.18 eV. The first polarisation lies at 3° from c and the last along b, 90° apart.", "Up to 10 eV, the mean ε₂, smoothed, has a peak of 7.5 at 7.6 eV."]}, "run_times": {"this_property": ["HSE06 single point with band energies (22 atoms, 24 k-points, bands at 2 k-points): 39 s on 32 vCPUs (AMD EPYC).", "r²SCAN+rVV10 single point with independent-particle optics, 2 runs (22 atoms, 36 k-points): 16 s (1 k-point for the optics, 44 empty bands) and 3.2 min (100 empty bands) on 16 vCPUs (AMD EPYC).", "Together these used 76 vCPU-minutes."]}}